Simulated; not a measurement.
{"formula": "K2TcO2F4", "space_group": "C2/m", "property": "Bader charges", "method": {"name": "r²SCAN, with Bader's analysis of the density", "program": "our DFT code", "known_error": "In our tests on over 100 crystals, our DFT code's and VASP's mean charges of an element differed by 0.01 e in the median, and by about 0.3 e at most, in perchlorates, where our DFT code's match a calculation with all the electrons."}, "notes": ["A Bader charge is not an oxidation state: in a salt it's usually smaller, and in an alloy it also counts how the atoms share the space.", "Our own script averages the atoms' charges, and gives any maximum of the density on a bond between two like atoms of a non-metal or metalloid to those atoms.", "The remaining notes are on the crystal's structure and ground state.", "r²SCAN can choose the wrong magnetic order, or give one to a crystal that really has none."], "caution": "The crystal's structure or ground state is in some doubt; see the notes after the results.", "values": {"mean_charges_e": {"K": 0.91, "Tc": 2.68, "O": -0.86, "F": -0.7}, "mean_basin_volumes_Å3": {"K": 18.5, "Tc": 8.9, "O": 15.3, "F": 14.2}}, "structure": {"cell": {"a": 9.862, "b": 5.82, "c": 4.642, "beta": 91.85}, "sites": [["K", "4i", 0.3346, 0, 0.699], ["Tc", "2a", 0, 0, 0], ["O", "4i", 0.1421, 0, 0.2346], ["F", "8j", 0.0841, 0.2441, 0.7792]], "relaxed_in": "r²SCAN", "starting_structure": "a calculated one from the Alexandria database"}, "ground_state": {"method": "r²SCAN", "program": "our DFT code", "energy_above_hull_meV_per_atom": 47, "magnetic_order": "antiferromagnetic"}, "notes_on_the_results": {"notes": ["The remaining notes are on the crystal's structure and ground state.", "Without a U, the gap in r²SCAN of a compound with moments on an open d shell can be several times too narrow."]}, "run_times": {"this_property": ["Our DFT code, r²SCAN single point with Bader charges (18 atoms, 168 k-points, spin-polarised): 59 s on 16 vCPUs (Intel Xeon)."]}}